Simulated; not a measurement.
{"formula": "Y3Rh2Ga3", "space_group": "Cmcm", "property": "relaxed structure and formation energy", "method": {"name": "r²SCAN", "program": "dft", "known_error": "On alloys and other crystals with few anions or none in our tests, it missed measured formation enthalpies by 0.05 eV per atom and volumes by 1.5% on average. Its competing phases and elements may have used any of our builds. Put on one zero, their energies agreed within 0.13 meV per atom in nine of ten, but about one magnetic run in fifty ended in another state."}, "notes": ["A learned potential took the relaxation's first steps, and DFT finished it. No distortion of lower symmetry was looked for, except any that an order of spins or orbitals brings, so the crystal may be unstable against one.", "The hull is built from a list of measured and predicted phases of these elements, in the same method. Most of those were relaxed by a learned potential and then loosely by DFT, which in a few left the potential's cell as it was.", "In our tests the cohesive energies of 22 transition metals missed by 0.4 eV per atom on average, and a compound carries its elements' errors in proportion.", "The states at the Fermi level are averaged over about 0.1 eV.", "A label such as Y1 counts that element's sites, in the structure's order.", "The formation energy is relative to hcp Y (ferromagnetic in r²SCAN, unlike the real metal; the moments lower that metal by about 40 meV per Y atom), fcc Rh and α-Ga.", "Our list of phases has no other structure of this formula, so none was compared."], "structure": {"cell": {"a": 4.253, "b": 10.778, "c": 14.236}, "sites": [["Y", "4c", 0, 0.143, 0.25], ["Y", "8f", 0, 0.4167, 0.1099], ["Rh", "8f", 0, 0.2862, 0.5888], ["Ga", "4c", 0, 0.8395, 0.25], ["Ga", "8f", 0, 0.1183, 0.0394]], "relaxed_in": "r²SCAN", "before_relaxation": {"source": "a guess, made by putting other elements into a structure that a learned potential had relaxed, and scaling its cell", "space_group": "Cmcm", "cell": {"a": 4.34, "b": 10.471, "c": 14.359}, "sites": [["Y", "4c", 0, 0.1359, 0.25], ["Y", "8f", 0, 0.4169, 0.1088], ["Rh", "8f", 0, 0.2897, 0.5935], ["Ga", "4c", 0, 0.8337, 0.25], ["Ga", "8f", 0, 0.1239, 0.0399]]}}, "values": {"formation_energy_eV_per_atom": -0.873, "energy_above_hull_meV_per_atom": 25, "cohesive_energy_eV_per_atom": 4.84, "band_gap_eV": 0.0, "states_at_fermi_level_per_eV_per_atom": 0.56, "unenhanced_sommerfeld_coefficient_mJ_per_K2_per_mol_of_atoms": 1.32, "density_g_per_cm3": 6.94, "volume_Å3_per_atom": 20.39, "magnetic_order": "none", "dimensions_of_bonding": 3, "is_polar": false, "nearest_neighbours_Å": {"Rh–Ga": 2.47, "Y–Ga": 3.0}, "neighbours": {"Y1": "5 Ga (2 at 3.00, 2 at 3.01 and 1 at 3.27 Å), 4 Rh at 3.22 Å and 6 Y (2 at 3.56 and 4 at 3.80 Å)", "Y2": "7 Ga (4 at 3.03, 2 at 3.20 and 1 at 3.37 Å), 4 Rh (2 at 3.06, 1 at 3.16 and 1 at 3.22 Å) and 4 Y (1 at 3.56, 1 at 3.61 and 2 at 3.80 Å)", "Rh": "4 Ga (2 at 2.47, 1 at 2.57 and 1 at 2.66 Å) and 6 Y (2 at 3.06, 1 at 3.16 and 3 at 3.22 Å)", "Ga1": "2 Rh at 2.66 Å (119° apart) and 7 Y (2 at 3.00, 4 at 3.03 and 1 at 3.27 Å)", "Ga2": "3 Rh (2 at 2.47 and 1 at 2.57 Å), 1 Ga at 2.79 Å and 6 Y at 3.01 to 3.37 Å"}, "shortest_distances_of_other_pairs_Å": {"Rh–Rh": 3.4}, "lowest_mixture_of_other_formulas": [{"formula": "YRhGa", "space_group": "Pnma", "share_of_atoms": 0.75, "formation_energy_eV_per_atom": -0.943, "structure_is_from": "the Materials Project"}, {"formula": "YGa", "space_group": "Cmcm", "share_of_atoms": 0.25, "formation_energy_eV_per_atom": -0.764, "structure_is_from": "the Materials Project"}], "energy_above_that_mixture_meV_per_atom": 25}, "notes_on_the_results": {"notes": ["No lower state came from starting with parallel or opposed spins."]}, "run_times": {"relaxation_and_ground_state": ["The learned potential PET-MAD, first guess at the structure, which DFT may not use (16 atoms): 13 s on 4 vCPUs (AMD EPYC).", "r²SCAN single point, 2 runs (16 atoms): 17 s (120 k-points, light settings) and 33 s (30 k-points, spin-polarised) on 4 vCPUs (Intel Xeon).", "r²SCAN single point, 9 runs: from 7 s (16 atoms, 288 k-points) to 19 s (32 atoms, 60 k-points, spin-polarised, light settings) on 16 vCPUs (AMD EPYC), summing to 1.8 min.", "r²SCAN relaxation, 2 runs (16 atoms): 8 s (180 k-points, 2 steps) and 34 s (120 k-points, 10 steps) on 16 vCPUs.", "r²SCAN single point with band energies (16 atoms, 180 k-points, bands at 150 k-points): 14 s on 16 vCPUs (AMD EPYC).", "Together these used 47 vCPU-minutes."]}}